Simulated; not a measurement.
{"formula": "Bi2SbTe3", "space_group": "P-3m1", "property": "Bader charges", "method": {"name": "r²SCAN+rVV10, with Bader's analysis of the density", "program": "our DFT code", "known_error": "In our tests on over 100 crystals, our DFT code's and VASP's mean charges of an element differed by 0.01 e in the median, and by about 0.3 e at most, in perchlorates, where our DFT code's match a calculation with all the electrons."}, "notes": ["Sites are numbered by element in the order of the structure's list, and are given only where an element's atoms differ by 0.05 e or more.", "A Bader charge is not an oxidation state: in a salt it's usually smaller, and in an alloy it also counts how the atoms share the space.", "Our own script averages the atoms' charges, and gives any maximum of the density on a bond between two like atoms of a non-metal or metalloid to those atoms.", "Electrons between the atoms, as in an electride, count as an atom's unless the density has a maximum there.", "The values leave out spin–orbit coupling."], "caution": "The crystal's structure or ground state is in some doubt; see the notes after the results.", "structure": {"cell": {"a": 4.382, "c": 24.654}, "sites": [["Bi", "2c", 0, 0, 0.1299], ["Bi", "2d", "1/3", "2/3", 0.2955], ["Sb", "2d", "1/3", "2/3", 0.5304], ["Te", "2c", 0, 0, 0.3656], ["Te", "2d", "1/3", "2/3", 0.0603], ["Te", "2d", "1/3", "2/3", 0.7871]], "relaxed_in": "r²SCAN+rVV10", "starting_structure": "a calculated one from the Open Quantum Materials Database"}, "values": {"mean_charges_e": {"Bi": 0.75, "Sb": 0.04, "Te": -0.51}, "charges_of_unlike_sites_e": {"Te1": -0.44, "Te2": -0.43, "Te3": -0.67}, "mean_basin_volumes_Å3": {"Bi": 27.3, "Sb": 33.5, "Te": 39.0}}, "ground_state": {"method": "r²SCAN+rVV10", "program": "our DFT code", "energy_above_hull_meV_per_atom": 7, "magnetic_order": "none"}, "notes_on_the_results": {"notes": ["The remaining notes are on the crystal's structure and ground state.", "The ground state's bands, in r²SCAN+rVV10, touch or overlap only slightly, and that functional can close a real gap.", "Spin–orbit coupling takes the ground state's density of states at the Fermi level from 0.02 to 0.08 per eV per atom."]}, "run_times": {"this_property": ["Our DFT code, r²SCAN+rVV10 single point with Bader charges (12 atoms, 144 k-points): 34 s on 4 vCPUs (AMD EPYC)."]}}